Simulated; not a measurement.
{"formula": "VMoRuPt", "space_group": "Pmmm", "property": "orbital make-up of the electronic states", "method": {"name": "r²SCAN, with Löwdin's projections of the states", "program": "our DFT code", "known_error": "In our tests on 61 crystals, our DFT code and VASP agreed within 0.05 eV on a centre and 1 point on a share nine times in ten, but another choice of orbitals often changes a share by 10 to 60% of itself, and typically moves a centre by 0.1 eV, or by 0.3 for an early metal's d and 0.7 for a metal's p."}, "notes": ["Our DFT code projects the states on free atoms' orbitals, made orthogonal by Löwdin's method, and our own script averages over energy, so counts and shares are approximate.", "A shell's centre is the mean energy of the middle 80% of its filled states, over all its element's atoms, and its marks are the means around their 10% and 90% points. Its count includes its share of the bonds, so a formally empty shell has one too.", "Energies are from the Fermi level, and states are counted down to −12 eV, or −17 for V 3d and Mo 4d. A shell may have gaps between its marks, so its centre is a mean and needn't be a level. Weight in a distant band can pull a mark far out, and the centre too.", "Densities of states are of both spins, and are converged to about 5%, except beside narrow peaks and in dips. Those at the Fermi level are averaged over about 0.1 eV, so beside a steep edge they take in its tail.", "The rest of the states lies in shells that aren't named, such as most elements' outer s, or in no orbital, as between the atoms. Most metals' empty p shells aren't projected on, so their neighbours' counts and shares take in part of that weight.", "These states are calculated without spin–orbit coupling, which would split Pt 5d."], "structure": {"cell": {"a": 3.808, "b": 3.815, "c": 3.928}, "sites": [["V", "1a", 0, 0, 0], ["Mo", "1d", 0.5, 0, 0.5], ["Ru", "1g", 0, 0.5, 0.5], ["Pt", "1f", 0.5, 0.5, 0]], "relaxed_in": "r²SCAN", "starting_structure": "a calculated one from the Alexandria database"}, "values": {"filled_shells": {"V 3d": {"electrons_per_atom": 3.8, "centre_eV": -1.83, "lower_mark_eV": -5.0, "upper_mark_eV": -0.3}, "Mo 4d": {"electrons_per_atom": 5.2, "centre_eV": -2.74, "lower_mark_eV": -5.6, "upper_mark_eV": -0.6}, "Ru 4d": {"electrons_per_atom": 7.3, "centre_eV": -2.73, "lower_mark_eV": -5.4, "upper_mark_eV": -0.7}, "Pt 5d": {"electrons_per_atom": 8.8, "centre_eV": -4.35, "lower_mark_eV": -5.7, "upper_mark_eV": -1.7}}, "states_at_the_fermi_level_per_eV_per_atom": 0.73, "mean_states_per_eV_per_atom_in_ranges_from_the_fermi_level": {"−1.5 to 0 eV": 1.14, "−0.3 to 0 eV": 0.89, "0 to 0.3 eV": 0.66, "0 to 1.5 eV": 0.89}, "shares_at_the_fermi_level_percent": {"V 3d": 35, "Mo 4d": 25, "Ru 4d": 21, "Pt 5d": 7, "the rest": 11}, "states_at_the_fermi_level_per_eV_per_atom_of_its_element": {"V 3d": 1.04, "Mo 4d": 0.74, "Ru 4d": 0.6, "Pt 5d": 0.21}}, "ground_state": {"method": "r²SCAN", "program": "our DFT code", "energy_above_hull_meV_per_atom": 61, "magnetic_order": "none"}, "notes_on_the_results": {"notes": ["Within 1.5 eV of the Fermi level the density of states, per eV and atom and averaged over about 0.1 eV, is highest (1.33) at the upper end of that range. Within 1.5 eV of the Fermi level it is lowest (0.60) at +0.35 eV."]}, "run_times": {"this_property": ["Our DFT code, r²SCAN single point with density of states (4 atoms, 9×9×9 k-mesh, 17×17×17 k-mesh for the density of states): 38 s on 4 vCPUs (AMD EPYC)."]}}